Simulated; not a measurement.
{"formula": "C16H28N2O4", "space_group": "P-1", "property": "band gap", "method": {"name": "HSE06, without phonons or spin–orbit coupling, but for the values that name the coupling", "program": "dft", "known_error": "In our tests on crystals of molecules or rare-gas atoms, HSE06's gap was 2 to 4.6 eV narrower than our G₀W₀'s and 3.8 narrower than one measured band gap, though 0.3 above one edge of absorption."}, "notes": ["Coordinates of k are in the reciprocal axes of the conventional cell."], "structure": {"cell": {"a": 6.816, "b": 7.242, "c": 9.404, "alpha": 105.78, "beta": 105.08, "gamma": 106.12}, "sites": [["C", "2i", 0.0197, 0.4028, 0.302], ["C", "2i", 0.0403, 0.9578, 0.7754], ["C", "2i", 0.0652, 0.8849, 0.2328], ["C", "2i", 0.2328, 0.2788, 0.4748], ["C", "2i", 0.3383, 0.1207, 0.4762], ["C", "2i", 0.4012, 0.5468, 0.1096], ["C", "2i", 0.4478, 0.6753, 0.0267], ["C", "2i", 0.4534, 0.3698, 0.084], ["H", "2i", 0.0475, 0.6116, 0.821], ["H", "2i", 0.0606, 0.271, 0.8207], ["H", "2i", 0.116, 0.6248, 0.654], ["H", "2i", 0.119, 0.9794, 0.8992], ["H", "2i", 0.1127, 0.2569, 0.5334], ["H", "2i", 0.1387, 0.5602, 0.3723], ["H", "2i", 0.1679, 0.9804, 0.723], ["H", "2i", 0.179, 0.895, 0.1685], ["H", "2i", 0.309, 0.2649, 0.2187], ["H", "2i", 0.3569, 0.4357, 0.5393], ["H", "2i", 0.323, 0.5838, 0.1944], ["H", "2i", 0.4143, 0.1326, 0.5972], ["H", "2i", 0.4114, 0.8149, 0.0485], ["H", "2i", 0.4653, 0.1466, 0.4237], ["O", "2i", 0.1799, 0.9154, 0.3925], ["O", "2i", 0.4119, 0.2391, 0.1614], ["N", "2i", 0.1247, 0.2537, 0.3098]], "relaxed_in": "r²SCAN+rVV10", "starting_structure": "a measured one from the Crystallography Open Database"}, "values": {"band_gap_eV": 4.48, "gap_type": "direct", "valence_top_at": "zone-boundary point k = (0.5, 0, 0)", "conduction_bottom_at": "zone-boundary point k = (0.5, 0, 0)", "least_direct_gap_eV": 4.48, "band_gap_with_spin_orbit_eV": 4.48}, "ground_state": {"method": "r²SCAN+rVV10", "program": "dft", "energy_above_hull_meV_per_atom": 166, "band_gap_eV": 3.62, "magnetic_order": "none"}, "notes_on_the_results": {"notes": ["The conduction bands are as low at the zone-boundary point k = (0.5, 0, −0.5), to within 0.01 eV.", "Spin–orbit coupling doesn't change the gap in r²SCAN on this structure, and so is taken not to change HSE06's.", "The remaining notes are on the crystal's structure and ground state.", "Its volume ends 6% smaller than in the measured structure from which it began. The calculation leaves out thermal and zero-point expansion."]}, "run_times": {"this_property": ["HSE06 single point with band energies (50 atoms, 18 k-points, bands at 6 k-points): 24 s on 16 vCPUs (AMD EPYC).", "r²SCAN single point, 2 runs (50 atoms): 13 s (36 k-points) and 13 s (120 k-points) on 16 vCPUs.", "r²SCAN single point with band energies, 2 runs (50 atoms, 36 k-points): 8 s (bands at 14 k-points) and 20 s (bands at 104 k-points) on 16 vCPUs (AMD EPYC).", "r²SCAN+SOC single point with band energies (50 atoms, 36 k-points, with a search for the band edges over many further k-points): 20 s on 16 vCPUs (AMD EPYC).", "Together these used 26 vCPU-minutes.", "Of these, the runs added for a study of the band edges with spin–orbit coupling (methods run: r²SCAN, r²SCAN+SOC) used 20 vCPU-minutes.", "A calculation may also rest on runs that weren't added for it."]}}